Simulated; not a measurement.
{"formula": "MnFeCoSi", "space_group": "F-43m", "property": "thermal expansion", "method": {"name": "the quasi-harmonic approximation to first order (Grüneisen's relation), by finite displacements in r²SCAN", "program": "The DFT code for the forces and stresses, with our own scripts for the phonons and their sums", "known_error": "In our test of r²SCAN on 24 metals, mostly elements, the mean coefficient near 300 K was typically 10% from the measured one, and nine in ten were within 27%."}, "notes": ["The phonons are frozen waves at 3 special wavevectors, in supercells of up to 16 atoms, with the crystal pulled and pushed by up to 0.8%.", "The modes and the stiffness are kept as at 0 K, so above 300 K a real crystal's coefficient usually rises further than these do.", "The full quasi-harmonic approximation, which lets the crystal soften as it swells and here, as a simplification, takes each frequency as a straight line in the strain, is no surer than the first order.", "In our test, a finer set of wavevectors typically moved the Grüneisen parameter of a group of modes by under 0.1, but by up to 0.4, and its mean frequency by up to 6%.", "The listed modes are at the volume of 0 K, and their Grüneisen parameters are for pressure from all sides. A single mode's is less sure than a group's, above all at a low frequency.", "Left out are defects, melting and other changes of phase, and any anharmonicity beyond the modes' shift with strain.", "The spins are held in their order of 0 K at every temperature, so the change of volume as that order is lost, as in Invar, is left out too, as is their heat capacity.", "In our test the first-order coefficient in plain r²SCAN was 15% too low for Ti, and 11% for Cu.", "In our test of r²SCAN on magnetic metals, the mean coefficient was 1% too high for Fe, 18% too high for Co, 19% too low for Ni (against values from memory), and 2.4 times the measured one for Cr, which is near its Néel point.", "A mean coefficient is over the directions, and at one temperature unless a range is named. The bulk moduli are Reuss's bound. Those at 0 and 300 K are the static lattice's at those temperatures' volumes, so they have only the softening that comes from swelling. The modes are grouped by frequency, and their Grüneisen parameters are weighted by heat capacity. Those, the thermal pressures and any compliances are at the volume of 0 K with zero-point motion, and the mean coefficient is the thermal pressure over three times the modulus there.", "Wavevectors q are in the reciprocal axes of the conventional cell.", "The remaining notes are on the crystal's structure and ground state.", "r²SCAN puts the magnetic metals Cr, Fe and Co too low in energy beside many of their compounds, so one that has been made can seem unstable, most of all where that element is among its competing phases.", "r²SCAN can give a metal moments that are too large, or that the real one lacks, and can choose the wrong order."], "values": {"mean_linear_expansion_at_300_K_1e-6_per_K": 8.9, "mean_linear_expansion_by_temperature_1e-6_per_K": {"100 K": 3.7, "200 K": 7.5, "300 K": 8.9, "400 K": 9.5, "500 K": 9.8, "700 K": 10.2, "1000 K": 10.4, "1300 K": 10.6}, "mean_linear_expansion_from_300_to_1000_K_1e-6_per_K": 10.0, "fully_quasi_harmonic_expansion_at_300_K_1e-6_per_K": 9.3, "electrons_part_of_expansion_1e-6_per_K": 0.1, "mean_gruneisen_parameter_at_300_K": 1.81, "mean_frequency_by_third_of_the_modes_cm-1": {"lowest": 181, "middle": 258, "highest": 338}, "gruneisen_parameter_by_third_of_the_modes": {"lowest": 1.6, "middle": 1.7, "highest": 2.1}, "part_of_mean_expansion_by_third_of_the_modes_1e-6_per_K": {"lowest": 2.8, "middle": 2.8, "highest": 3.1}, "thermal_pressure_at_300_K_MPa_per_K": 6.2, "zero_point_swelling_percent_of_volume": 0.58, "volume_at_300_K_Å3_per_atom": 10.87, "density_at_300_K_g_per_cm3": 7.55, "static_bulk_modulus_GPa": 236, "bulk_modulus_at_0_K_GPa": 230, "bulk_modulus_at_300_K_GPa": 225, "heat_capacity_at_constant_pressure_at_300_K_J_per_K_mol_atoms": 22.5, "specific_heat_at_300_K_J_per_g_K": 0.455, "electrons_part_of_heat_capacity_J_per_K_mol_atoms": 0.3, "calculated_wavevectors": [{"at": "q = (1/2, 0, 0)", "percent_of_zone": 25.0, "modes_as_cm-1_and_gruneisen_parameter": [[136, 1.6], [136, 1.6], [183, 1.93], [224, 1.47], [224, 1.47], [245, 1.79], [272, 1.76], [297, 1.74], [297, 1.74], [348, 2.33], [349, 2.15], [349, 2.15]]}, {"at": "q = (1/2, 1/2, 0)", "percent_of_zone": 50.0, "modes_as_cm-1_and_gruneisen_parameter": [[128, 1.1], [172, 1.63], [198, 2.01], [208, 1.4], [243, 1.87], [244, 1.9], [284, 1.75], [285, 1.7], [307, 1.83], [341, 2.38], [342, 2.15], [353, 2.0]]}, {"at": "W", "percent_of_zone": 25.0, "modes_as_cm-1_and_gruneisen_parameter": [[186, 2.93], [201, 1.32], [213, 1.32], [213, 1.61], [227, 1.26], [241, 1.51], [248, 2.09], [257, 1.64], [321, 1.87], [334, 2.28], [355, 2.43], [360, 2.08]]}]}, "structure": {"cell": {"a": 5.563}, "sites": [["Mn", "4a", 0, 0, 0], ["Fe", "4c", 0.25, 0.25, 0.25], ["Co", "4d", 0.75, 0.75, 0.75], ["Si", "4b", 0.5, 0.5, 0.5]], "relaxed_in": "r²SCAN", "starting_structure": "a calculated one from the Materials Cloud three-dimensional crystals database, as copied in the data set Massive Atomic Diversity"}, "ground_state": {"method": "r²SCAN", "program": "dft", "energy_above_hull_meV_per_atom": 71, "magnetic_order": "ferromagnetic"}, "notes_on_the_results": {"notes": ["The wavevectors were chosen by the learned potential PET-OMat, which gives 9.6 × 10⁻⁶/K for the mean coefficient at 300 K, on a structure that the potential relaxed and DFT didn't. In our tests such a set typically missed a denser one's mean coefficient by 1%, and one time in ten by 4%.", "No mode at these wavevectors has a negative Grüneisen parameter.", "In DFT the crystal has no imaginary mode at the wavevectors that were calculated for these numbers, near the volume that zero-point motion gives it. The electrons are smeared by 0.25 eV, which can hide an instability that comes from states near the Fermi level. The crystal is stable throughout the zone in the learned potential PET-OMat, on a structure that the potential relaxed and DFT didn't.", "A separate calculation of its harmonic spectrum, by frozen waves, found no imaginary mode at its own wavevectors."]}, "run_times": {"this_property": ["The learned potential PET-OMat, relaxation, and quasi-harmonic phonons in supercells (4-atom unit cell): 26 s on 4 vCPUs (Intel Xeon).", "r²SCAN single point, 6 runs (4 atoms, 15×15×15 k-mesh, spin-polarised): 22 to 29 s each on 4 vCPUs (AMD EPYC), summing to 2.5 min.", "r²SCAN single point, 16 runs (16 atoms, spin-polarised): from 24 s to 2.1 min (both of those: 144 k-points) on 16 vCPUs, summing to 14 min.", "Together these used 4.0 vCPU-hours."]}}